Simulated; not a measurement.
{"material": "amorphous Fe₇₀B₂₅Nb₅", "nominal_atomic_percent": {"B": 25.0, "Fe": 70.0, "Nb": 5.0}, "how_its_cells_were_made": "The learned potential PET-OMat-S 1.0 cooled 4 melts of about 100 atoms (starting temperature 2400 to 2600 K) at 67 to 73 K/ps, with its pressure corrected to DFT's, to 45% of their starting temperature, and then to 300 K in a few ps. VASP, in r²SCAN at one k-point, with collinear spin from a ferromagnetic start, then relaxed each glass's atoms and volume at 0 K. So fast a quench leaves more disorder than a real glass has, and the composition may really crystallise or unmix.", "cell": "Number 3 of 4. One cell's values scatter about the glass's.", "atoms_in_the_cell": {"B": 25, "Fe": 70, "Nb": 5}, "structure": {"method": "A learned potential's quench, relaxed in r²SCAN by VASP.", "cubic_cell_side_angstrom": 10.161, "positions_angstrom": {"B": [[7.01, 0.68, 5.89], [7.91, 8.11, 8.98], [1.5, 7.38, 0.72], [7.82, 2.88, 1.07], [9.38, 2.61, 4.53], [6.0, 1.71, 4.77], [8.86, 6.56, 8.62], [9.64, 4.61, 8.32], [4.08, 5.44, 5.16], [3.71, 5.14, 8.23], [0.65, 1.53, 0.93], [3.78, 9.21, 4.76], [8.44, 5.07, 9.56], [3.55, 3.18, 1.79], [2.04, 9.65, 5.0], [6.17, 0.43, 10.02], [5.23, 1.67, 9.09], [8.99, 9.19, 3.82], [7.11, 4.59, 5.83], [1.9, 2.49, 7.2], [1.92, 7.67, 7.81], [2.16, 7.9, 2.25], [7.2, 5.44, 2.35], [7.9, 1.67, 7.34], [9.31, 8.05, 5.13]], "Fe": [[9.04, 0.31, 6.16], [6.35, 7.91, 7.22], [9.41, 2.44, 2.35], [8.65, 6.93, 3.44], [8.92, 8.28, 7.24], [4.62, 7.56, 5.58], [0.41, 6.24, 4.98], [7.33, 8.75, 5.13], [5.35, 3.68, 4.89], [6.76, 4.52, 0.46], [9.59, 4.35, 6.13], [8.98, 4.72, 1.63], [3.1, 5.96, 1.6], [7.35, 1.99, 9.33], [5.55, 10.0, 3.95], [7.19, 1.06, 1.73], [5.71, 2.04, 7.01], [0.23, 5.79, 10.09], [5.49, 2.54, 0.82], [4.64, 9.81, 8.75], [5.4, 5.5, 6.86], [4.16, 7.42, 8.18], [8.15, 6.35, 6.17], [3.54, 8.27, 0.54], [4.63, 1.93, 3.02], [7.08, 10.02, 8.02], [0.39, 6.3, 7.46], [1.95, 1.95, 2.8], [6.01, 8.28, 9.85], [9.85, 2.49, 7.52], [2.16, 9.43, 8.88], [7.67, 3.94, 7.8], [0.52, 0.81, 4.35], [5.87, 6.88, 1.61], [1.5, 1.87, 9.16], [3.01, 4.14, 3.81], [7.68, 2.67, 5.59], [7.24, 8.72, 2.54], [8.02, 0.9, 3.96], [5.2, 9.92, 6.32], [1.56, 4.25, 8.25], [5.26, 9.76, 1.51], [9.55, 0.17, 2.12], [6.91, 3.19, 2.97], [3.55, 3.77, 6.6], [4.76, 5.87, 9.94], [2.36, 6.35, 9.3], [3.08, 9.08, 6.72], [1.27, 0.62, 6.81], [8.06, 6.83, 0.59], [0.87, 8.44, 6.22], [9.79, 8.03, 1.62], [0.44, 4.1, 3.61], [5.02, 4.61, 2.32], [0.14, 8.06, 9.29], [9.45, 3.19, 9.87], [1.35, 9.62, 1.02], [4.38, 7.99, 2.99], [6.79, 6.16, 8.73], [0.82, 6.12, 2.49], [3.51, 1.51, 7.94], [1.3, 2.99, 5.4], [8.34, 4.64, 4.1], [8.01, 9.52, 0.35], [2.63, 6.09, 6.58], [2.67, 6.87, 4.18], [5.42, 3.76, 8.6], [2.84, 9.84, 2.98], [3.51, 3.75, 9.88], [0.77, 8.47, 3.75]], "Nb": [[3.43, 1.42, 5.19], [3.27, 1.12, 0.58], [6.17, 6.25, 4.27], [9.62, 0.35, 8.92], [1.41, 3.77, 1.09]]}}, "density": {"method": "The volume that VASP's r²SCAN gave after the learned potential's quench.", "known_error": "Against 31 measured amorphous metals it was 3% high on average, and its root-mean-square error in a change was 9%.", "g_per_cm3": 7.35}}